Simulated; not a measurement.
{"formula": "CaLa2ZrO6", "space_group": "R3", "property": "lattice thermal conductivity", "of": {"temperature_K": 300}, "method": {"name": "the phonons' Boltzmann equation with three-phonon, four-phonon and isotope scattering, and wave-like tunnelling between branches, on forces from r²SCAN", "program": "The DFT code, phono3py 4.13 and FourPhonon 1.3, with our own scripts for the force constants", "known_error": "In our test of r²SCAN near 300 K on 44 crystals that are bonded in three dimensions, it lay typically 13% above single crystals' measured values and 50% above polycrystals', and one in ten was off by a factor of 2."}, "notes": ["The crystal is taken as perfectly ordered, and any mixing of its elements on one kind of site, as in a solid solution, would usually lower the conductivity, and greatly if their masses differ widely.", "The conductivity is a mean over directions, for the perfect lattice as it is at 0 K, whether or not that survives to this temperature.", "The force constants were fitted to the forces in 142 randomly displaced supercells, with Born charges found by perturbation theory with r²SCAN.", "The strongest bonds set the cubic forces' share, which says little of a loosely held atom.", "The carriers' medians are weighted by the heat that each mode carries, and that of the free path needn't be the product of the other two. These medians follow whichever modes still carry the heat, so more scattering can raise them.", "Branches are counted from the lowest at each wavevector.", "The phonons' mesh has 729 wavevectors, and a listed mode's share of the heat is that of all its equivalent wavevectors together. The modes nearest Γ also stand for the longer waves that the mesh misses, so their shares, and those of the lowest frequencies, depend on the mesh.", "Tunnelling between branches is in the conductivity, and is left out of the shares of the heat and of the medians.", "An element's sites are numbered in the order in which the structure lists them.", "Wavevectors q are in the reciprocal axes of the conventional cell.", "The remaining notes are on the crystal's structure and ground state.", "The gap in r²SCAN is typically 20 to 30% too narrow, by our tests."], "structure": {"cell": {"a": 5.931, "c": 14.764}, "sites": [["Ca", "3a", 0, 0, 0], ["La", "3a", 0, 0, 0.2303], ["La", "3a", 0, 0, 0.7289], ["Zr", "3a", 0, 0, 0.5032], ["O", "9b", 0.0011, 0.3946, 0.7703], ["O", "9b", 0.0302, 0.7411, 0.5982]], "relaxed_in": "r²SCAN", "starting_structure": "a calculated one from the Alexandria database"}, "values": {"conductivity_W_per_m_K": 4.7, "conductivity_by_axis_W_per_m_K": {"a": 4.9, "b": 4.9, "c": 4.3}, "isotopically_pure_conductivity_W_per_m_K": 4.7, "conductivity_in_100_nm_grains_W_per_m_K": 2.6, "conductivity_by_axis_within_one_100_nm_grain_W_per_m_K": {"a": 2.7, "b": 2.7, "c": 2.3}, "frequency_below_which_heat_is_carried_in_100_nm_grains_cm-1": {"50%": 58, "90%": 177}, "percent_of_heat_by_the_lowest_three_branches_in_100_nm_grains": 83, "lattice_thermal_diffusivity_mm2_per_s": 2.1, "isochoric_heat_capacity_MJ_per_m3_K": 2.29, "heat_carriers": {"median_free_path_nm": 96, "median_speed_km_per_s": 3.0, "median_lifetime_ps": 25, "percent_of_heat_capacity_that_carries_half_the_heat": 0.33}, "frequency_below_which_heat_is_carried_cm-1": {"50%": 46, "90%": 90}, "percent_of_heat_by_frequency_cm-1": {"0 to 40": 33, "40 to 60": 42, "60 to 80": 11, "80 to 100": 5, "100 to 120": 2, "120 to 140": 0, "140 to 160": 0, "160 to 180": 1, "180 to 200": 1, "over 200": 4}, "percent_of_heat_by_branch": {"1": 23, "2": 36, "3": 33, "4": 1, "5": 1, "6": 1, "7 to 30": 6}, "modes_that_carry_the_most_heat": [{"branch": 3, "at": "q = (1/9, 0, 0)", "equivalent_wavevectors": 6, "frequency_cm-1": 46, "speed_km_per_s": 6.2, "lifetime_ps": 38, "percent_of_heat": 12.7}, {"branch": 2, "at": "q = (1/9, 0, 0)", "equivalent_wavevectors": 6, "frequency_cm-1": 25, "speed_km_per_s": 3.3, "lifetime_ps": 66, "percent_of_heat": 6.5}, {"branch": 3, "at": "q = (1/9, 0, 1/3)", "equivalent_wavevectors": 6, "frequency_cm-1": 59, "speed_km_per_s": 5.3, "lifetime_ps": 22, "percent_of_heat": 5.0}, {"branch": 2, "at": "q = (0, 1/9, 1/3)", "equivalent_wavevectors": 6, "frequency_cm-1": 34, "speed_km_per_s": 3.2, "lifetime_ps": 58, "percent_of_heat": 5.0}, {"branch": 3, "at": "q = (0, 0, 1/3)", "equivalent_wavevectors": 2, "frequency_cm-1": 37, "speed_km_per_s": 4.6, "lifetime_ps": 61, "percent_of_heat": 4.6}, {"branch": 1, "at": "q = (1/9, 0, 0)", "equivalent_wavevectors": 6, "frequency_cm-1": 22, "speed_km_per_s": 3.0, "lifetime_ps": 52, "percent_of_heat": 4.1}, {"branch": 3, "at": "q = (0, 1/9, 1/3)", "equivalent_wavevectors": 6, "frequency_cm-1": 58, "speed_km_per_s": 5.1, "lifetime_ps": 15, "percent_of_heat": 3.3}, {"branch": 1, "at": "q = (0, 1/9, 1/3)", "equivalent_wavevectors": 6, "frequency_cm-1": 31, "speed_km_per_s": 2.8, "lifetime_ps": 50, "percent_of_heat": 3.2}], "heat_capacity_weighted_anharmonic_linewidth_percent_of_frequency": 3.2, "cubic_forces_at_classical_thermal_displacements_percent_of_harmonic": 15, "four_phonon_percent_of_heat_carrying_phonons_scattering": 4, "tunnelling_percent_of_conductivity": 7}, "ground_state": {"method": "r²SCAN", "program": "dft", "energy_above_hull_meV_per_atom": 23, "magnetic_order": "none"}, "notes_on_the_results": {"notes": ["The conductivity would be 4% higher without four-phonon scattering, and unchanged in the relaxation-time approximation.", "Our own correction for the longest sound waves, which phono3py's mesh samples poorly, gives 20% of the conductivity.", "The grains' walls are taken to scatter every phonon. The conductivity in grains includes 0.34 W/(m K) of tunnelling, which was calculated again with the walls' scattering added to the modes' widths. The values by axis within one grain include tunnelling.", "Tunnelling isn't calculated again for the mean values without four-phonon scattering and with one isotope of each element, but is held at 0.34 W/(m K).", "By the fitted force constants, the lowest optical mode at Γ is 114 cm⁻¹, moving the atoms mostly along c, with 87% of its kinetic energy on La (65% on La1 and 22% on La2); and the lowest mode of the waves that double the cell, at q = (0, 1/2, 1), is 66 cm⁻¹, with 69% of its kinetic energy on La (41% on La1 and 27% on La2), 16% on O and 11% on Zr. A mode can be low because its atoms are heavy, so these shares needn't show which atom is held most loosely.", "A separate calculation of its harmonic spectrum, by frozen waves, found no imaginary mode at its own wavevectors."]}, "run_times": {"this_property": ["Drawing of randomly displaced supercells: 1 s on 4 vCPUs (AMD EPYC).", "r²SCAN single point, 132 runs: from 9 s (30 atoms, 4 k-points) to 38 s (40 atoms, 2×2×2 k-mesh) on 4 vCPUs (Intel Xeon), summing to 52 min.", "r²SCAN single point, 14 runs (50 atoms): from 8 s (2×2×2 k-mesh) to 26 s (12 k-points) on 16 vCPUs (Intel Xeon), summing to 2.8 min.", "r²SCAN DFPT permittivity and Born charges with their ground state (10 atoms, 4×4×4 k-mesh, further k-points of its own for the field's response): 11 s on 16 vCPUs (Intel Xeon).", "phono3py and FourPhonon, phonon Boltzmann transport with three-phonon scattering and randomly sampled four-phonon processes, after a fit of force constants to given forces (10 atoms, 729 three-phonon q-points): 3.6 min on 16 vCPUs (AMD EPYC).", "Together these used 5.2 vCPU-hours."]}}